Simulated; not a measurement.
{"formula": "Ga(HF2)F2", "space_group": "C2/c", "property": "refractive index and optical absorption", "method": {"name": "r²SCAN+rVV10 by independent particles, moved to HSE06's gap, without excitons, local fields, phonons or spin–orbit coupling", "program": "dft", "known_error": "In our tests on 54 crystals with direct gaps over 1.2 eV, it missed the refractive index measured below the gap by 3% on average, while Abbe numbers were about a quarter too high, and absorption near the edge was often only half the measured."}, "notes": ["Local fields would lower the index and the absorption most for light polarised perpendicular to its layers. In our tests on four layered semiconductors, that index less the one within the layers was 0.2 to 0.6 too high, so a large birefringence may be half the real one, and a small one many times too small or of the wrong sign.", "The onsets rest on HSE06's gap, which is too narrow in such halides, and leave out excitons, which lower a real edge and so take back part of that error. In our tests on five, that gap lay from 1.5 eV under the measured edge of absorption to 0.3 above it.", "The remaining notes are on the crystal's structure and ground state.", "The gap of a halide in r²SCAN+rVV10 is typically 25 to 35% too narrow, by our tests."], "values": {"refractive_index_at_long_wavelengths": 1.44, "electronic_permittivity": 2.07, "refractive_index_at_589_nm": 1.44, "refractive_index_at_589_nm_by_polarisation": {"along b": 1.43, "nearly perpendicular to the ab plane": 1.43, "at 10° from a": 1.48}, "birefringence_at_long_wavelengths": 0.053, "birefringence_at_589_nm": 0.054, "abbe_number": 110, "onset_of_direct_absorption_at_1_per_μm_eV": 8.26, "onset_above_band_gap_eV": 0.09, "onset_of_direct_absorption_at_10_per_μm_eV": 9.12, "direct_absorption_at_589_nm_per_μm": 0, "efficiency_of_an_ideal_solar_cell_0.5_μm_thick_by_direct_absorption_percent": 0.0}, "structure": {"cell": {"a": 5.037, "b": 11.448, "c": 4.938, "beta": 120.56}, "sites": [["Ga", "4e", 0, 0.0711, 0.25], ["H", "4e", 0, 0.6754, 0.25], ["F", "8f", 0.2228, 0.054, 0.6922], ["F", "8f", 0.2241, 0.3179, 0.745]], "relaxed_in": "r²SCAN+rVV10", "starting_structure": "a calculated one from the Alexandria database"}, "ground_state": {"method": "r²SCAN+rVV10", "program": "dft", "energy_above_hull_meV_per_atom": 64, "magnetic_order": "none"}, "notes_on_the_results": {"notes": ["Every transition is moved up by 1.57 eV, which makes the least direct gap 8.17 eV, as in HSE06. That is also its band gap.", "The transition across r²SCAN+rVV10's least direct gap, at Γ, is allowed: its Kane energy 2|p|²/m is 1.10 eV, as a mean over polarisations.", "Some polarisation reaches 1 per μm at 8.18 eV, and at 8.82 eV all of them do, a spread of 0.63 eV. The first polarisation lies at 14° from a and the last along b, 90° apart.", "Up to 15 eV, the mean ε₂, smoothed by 0.1 eV, has a peak of 1.0 at 11.8 eV."]}, "run_times": {"this_property": ["HSE06 single point with band energies (12 atoms, 48 k-points, bands at 3 k-points): 10 s on 16 vCPUs (Intel Xeon).", "r²SCAN+rVV10 single point with independent-particle optics (12 atoms, 135 k-points, 76 bands, k·p interpolation between the k-points): 62 s on 4 vCPUs (Intel Xeon).", "r²SCAN+rVV10 single point with independent-particle optics (12 atoms, 135 k-points, 1 k-point for the optics, 24 empty bands): 26 s on 4 vCPUs (Intel Xeon).", "Together these used 8.5 vCPU-minutes."]}}